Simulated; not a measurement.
{"formula": "TiFeRh4Zn2", "space_group": "P4/mmm", "property": "magnetocrystalline anisotropy and orbital moments", "method": {"name": "r²SCAN with spin–orbit coupling, in the projected form, by second variation, summed by tetrahedra", "program": "dft", "known_error": "On 20 ferromagnetic metals in our tests, given their measured structures and orders, it had the measured easy direction for 16 and the anisotropy constant within a factor of two for 10, but another order can reverse its sign. r²SCAN has no unique form for spins that can tilt. On 60 random magnets with small cells, in the DFT code but with smearing, older PAW data and coarser k-meshes, the spin–orbit part in its multicollinear form, which we trust less, differed from the projected form's by a median of 21%, and had the other sign for 6. In the projected form, second variation came within 10% of self-consistent runs for 56 of the 58 of those that had both."}, "notes": ["The anisotropy is for 0 K, and includes the dipolar energy. We haven't tested the orbital moments against measurements.", "The remaining notes are on the crystal's structure and ground state.", "r²SCAN can give a metal moments that are too large, or that the real one lacks, and can choose the wrong order."], "structure": {"cell": {"a": 4.243, "c": 6.012}, "sites": [["Ti", "1a", 0, 0, 0], ["Fe", "1d", 0.5, 0.5, 0.5], ["Rh", "4i", 0, 0.5, 0.253], ["Zn", "1b", 0, 0, 0.5], ["Zn", "1c", 0.5, 0.5, 0]], "relaxed_in": "r²SCAN", "starting_structure": "a calculated one from the Open Quantum Materials Database"}, "values": {"anisotropy_constant_MJ_per_m3": -0.51, "anisotropy_energy_meV_per_magnetic_atom": -0.34, "easy_plane_at_right_angles_to": "c", "direction_is_clear_of_the_k_point_error": true, "field_that_turns_it_out_of_the_plane_T": 2.7, "spin_magnetisation_T": 0.47, "orbital_moments_μB": {"spins along c": {"Ti": -0.003, "Fe": 0.058, "Rh": 0.02}, "spins along a": {"Ti": -0.007, "Fe": 0.061, "Rh": 0.018}}}, "ground_state": {"method": "r²SCAN", "program": "dft", "energy_above_hull_meV_per_atom": 0, "magnetic_order": "ferromagnetic"}, "notes_on_the_results": {"notes": ["Spin–orbit coupling is added to the collinear state by second variation. In r²SCAN the spin moments within atomic spheres are Ti −0.22, Fe 3.42, Rh 0.37 μB. The magnetic atoms are taken to be those of Fe.", "The spins lie in the plane at right angles to c. Along c they cost 0.343 meV per magnetic atom more, so K = −0.51 MJ/m³, to within about 0.02 from the k-points and how they are summed.", "In meV per magnetic atom, the energy along a less that along c is made of −0.315 from spin–orbit coupling in second variation with smearing, −0.009 from removing the smearing and −0.019 from the dipolar fields between the atoms (without a sample's shape). Half the change in each element's spin–orbit energy is Ti −0.001, Fe −0.044, Rh −0.255, Zn −0.006. That splits what two elements cause together equally between them, and would add up to the first part if second order were exact.", "Orbital moments are means over a site's atoms, projected on orthogonalised (Löwdin) atomic orbitals, in second variation, and positive where parallel to the atom's spin.", "As a magnet it has no easy axis, and so no magnetic hardness.", "The dipolar part is summed over the spin density of the run without spin–orbit coupling. It leaves out each atom's field on itself, taking an atom to be all the points that lie nearest to it.", "In its projected form, r²SCAN sees the spin density only along the direction that is being tested, so a tilt of the spins away from that direction has no exchange field.", "The finest k-mesh has 3,456 points. The directions' energies are summed on it by tetrahedra, which have no smearing but converge more slowly with the k-mesh. The density, the spin and orbital moments and the elements' shares have a Gaussian smearing of 0.1 eV. The PAW data and the cutoff, of 561 eV, are the defaults of the DFT code."]}, "run_times": {"this_property": ["r²SCAN single point (8 atoms, 432 k-points, spin-polarised): 26 s on 4 vCPUs (Intel Xeon).", "NumPy and SciPy, dipolar sum over the spin density: 5 s on 4 vCPUs (Intel Xeon).", "r²SCAN single point with force-theorem magnetic anisotropy, continued from the converged state (8 atoms, 432 k-points, 3,456-point k-mesh for the non-self-consistent bands, spin-polarised): 4.2 min on 4 vCPUs (Intel Xeon).", "Together these used 19 vCPU-minutes."]}}